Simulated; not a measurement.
{"formula": "Ba3Ag9Au2", "space_group": "Immm", "property": "optical response and colour of a metal", "method": {"name": "r²SCAN", "program": "dft", "known_error": "In our tests on 21 metals, its reflectance near 633 nm missed the measured one by 4 percentage points in the median, but by 19 to 28 in copper, TiN and AuAl₂, and in an earlier test by 38 in VN."}, "notes": ["The spectrum is that of independent particles, without local fields or spin–orbit coupling. The free electrons' damping isn't calculated, but taken as 0.1 eV. The transitions between bands are smeared by 0.1 eV, and their lifetimes, which would smooth peaks and dips, are left out.", "A reflectance is a flat surface's at normal incidence, and the colour is that of its mirror reflection in daylight. They and ε are means over polarisations. The film is free-standing and has that mean ε, and the sunlight is AM1.5G. The sphere is far smaller than the wavelength, and a value for a range is a mean over photon energy.", "r²SCAN puts the filled d bands of Ag too high, so any transitions from them begin too low, in a true metal by some tenths of an eV.", "The lowest plasmon is taken as the first energy at which ε₁ rises through zero with an ε₂ under 2, or under 5 if that zero is sharp. The strongest peak of energy loss can lie far higher."], "structure": {"cell": {"a": 4.767, "b": 10.143, "c": 14}, "sites": [["Ba", "2a", 0, 0, 0], ["Ba", "4i", 0, 0, 0.3178], ["Ag", "2d", 0.5, 0, 0.5], ["Ag", "8l", 0, 0.2763, 0.1197], ["Ag", "8l", 0, 0.3542, 0.319], ["Au", "4h", 0, 0.2282, 0.5]], "relaxed_in": "r²SCAN", "starting_structure": "a calculated one from the Alexandria database"}, "values": {"unscreened_plasma_energy_of_free_electrons_eV": 3.99, "least_unscreened_plasma_energy_over_polarisations_eV": 3.62, "polarisation_of_plasmon_and_onset": "along a", "lowest_plasmon_eV": 7.23, "interband_onset_eV": null, "reflectance_percent": {"450 nm": 56, "550 nm": 61, "633 nm": 61, "650 nm": 61}, "permittivity_at_633_nm": {"ε1": -7.9, "ε2": 13}, "interband_ε2": {"0.5 eV": 51, "0.75 eV": 48, "1 eV": 31, "1.25 eV": 22, "1.5 eV": 19, "2 eV": 12, "3 eV": 4.6, "5 eV": 4.5}, "plasmonic_quality_−ε1/ε2_at_633_nm": 0.61, "colour_CIELAB": {"L*": 82, "a*": -3, "b*": 4, "C*": 5}, "sunlight_absorbed_by_an_opaque_piece_percent": 37, "daylight_through_a_10_nm_film_percent": 36, "width_of_hyperbolic_range_eV": 0.0, "absorption_of_a_small_sphere_in_water_um2_per_um3": {"400 to 700 nm": 33, "700 to 1350 nm": 6.3}, "mean_interband_ε2_from_800_to_2500_nm": 34}, "ground_state": {"method": "r²SCAN", "program": "dft", "energy_above_hull_meV_per_atom": 61, "magnetic_order": "none"}, "notes_on_the_results": {"notes": ["The free electrons' plasma energy is 3.99 eV (4.4 along a, 3.6 along b and 3.9 along c). The plasmon is given for light polarised along a, where the crystal conducts best. That polarisation's ε₁ first rises through zero at 4.07 eV, but with an ε₂ of 3.7 that is too damped to count as a plasmon. With such a loss a zero counts only if its width is under a fifth of its energy, and this one's width is more than that energy. The lowest zero that is sharp, or has little loss, is the plasmon at 7.23 eV. By axis, the lowest plasmons are: 7.23 eV (a zero at 4.07 eV is too damped) along a, none under 8 eV (a zero at 3.24 eV is too damped) along b and 7.50 eV (a zero at 4.09 eV is too damped) along c.", "Up to 8 eV, the mean ε₂ of the transitions between bands has a local peak of 4.8 at 5.4 eV. For light polarised along a, the ε₂ of the transitions between bands is already over 1 at 0.3 eV, the lowest energy that is looked at, so no onset is given. A clear window, in which it stays under 1 just above the plasmon, is looked for only where the plasmon lies under 5 eV.", "At 633 nm, by axis, ε is −8.2 + 15i along a, −3.2 + 11i along b and −12 + 13i along c. Depending on the polarisation, it reflects 62% along a, 51% along b and 70% along c, a contrast of 19 points.", "Between 0.5 and 5 eV, a small sphere of it in water absorbs with its most prominent peak at 3.24 eV, where its cross-section for each volume is 75 μm² per μm³ and ε is −3.0 + 3.6i for the polarisation that absorbs most. The sphere's plasmon needs ε₁ near −3.5 and a small ε₂.", "From 3.25 eV to 4.09 eV, ε₁ is negative for one polarisation and positive for another, and that is the widest of several such stretches. But to count as hyperbolic it has to be larger in size than ε₂ in both, and no such range is 0.05 eV wide. Within that stretch it comes nearest at 3.76 eV, where ε is −0.82 + 3.6i along a, 1.1 + 5.0i along b and −0.36 + 4.0i along c."]}, "run_times": {"this_property": ["r²SCAN single point with independent-particle optics (14 atoms, 288 k-points, 144-point k-mesh for the optics, 231 bands, k·p interpolation between the k-points): 1.7 min on 16 vCPUs (Intel Xeon)."]}}